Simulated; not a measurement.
{"formula": "Y6SeO12", "space_group": "R-3", "property": "point defect", "of": {"defect": "Zr on Y's site"}, "method": {"name": "HSE06 supercell at one k-point, with the atoms held where r²SCAN left them after a search in PBEsol, and corrected for its size", "program": "VASP 6.6.1, with our DFT code for the band gap and the permittivities, and pydefect 0.10.1 for the correction"}, "notes": ["Charges from +1 to −1 were calculated, in a supercell of 76 atoms whose images lie 9.7 Å apart. There, at one mean-value k-point, away from Γ, VASP relaxed eleven defect structures with PBEsol, and then, with r²SCAN, the best at each charge that the defect held. A relaxation stops, often at its first step in the second functional, once it is predicted to gain under 4 meV more in the first or 8 meV in the second, and that gain is counted. One that runs out of steps may have up to 50 meV left. The size correction (after Kumagai and Oba) uses a static permittivity of 14.3 to 15.6 by axis.", "Where Zr has a partly filled d or f shell, its levels are less sure, since its structures and spins come from semilocal functionals, and a hybrid too can misplace such a shell.", "Only the nearest neighbours are listed, so longer bonds may be left out.", "The remaining notes are on the crystal's structure and ground state.", "The gap in r²SCAN is typically 20 to 30% too narrow, by our tests."], "caution": "Some of these results are doubtful; see the notes after them.", "structure": {"cell": {"a": 9.664, "c": 9.29}, "sites": [["Y", "18f", 0.045, 0.2554, 0.6456], ["Se", "3a", 0, 0, 0], ["O", "18f", 0.0337, 0.2266, 0.4033], ["O", "18f", 0.0436, 0.1772, 0.8925]], "relaxed_in": "r²SCAN", "starting_structure": "a guess, made by putting other elements into another crystal's structure, and relaxing or resizing it with learned potentials"}, "values": {"host_band_gap_eV": 3.92, "stable_charges": null, "transition_levels": [{"charges": "+1/-1", "above_valence_band_eV": null, "below_conduction_band_eV": null}]}, "ground_state": {"method": "r²SCAN", "program": "our DFT code", "energy_above_hull_meV_per_atom": 8, "magnetic_order": "none"}, "notes_on_the_results": {"notes": ["VASP then ran HSE06 on three of the defect's structures and on the perfect cell, with the atoms held. Those are the states that were stable in r²SCAN or might become so, with any other spin that lay lowest in PBEsol but that neither of the two could hold, and the hybrid hasn't tested any other charge. The valence-band top is the perfect cell's highest level, moved by r²SCAN's step from its k-point to the true top, and the gap of 3.9 eV is HSE06's by our DFT code.", "The study in r²SCAN has these doubts. At a charge of −1, but for the move of the conduction-band bottom to HSE06's, electrons are bound hardly more deeply than in the perfect crystal, if at all, and may lie on the host. So that charge isn't counted. Whether a charge more negative than +1 is stable isn't known, since that turns on an energy that this method can't give. The hybrid ran only on its structures, so a level beside a charge of −1 isn't settled here either.", "As the Fermi level rises through the gap, the defect's charge seems to go from +1 to −1. (+1/−1) isn't settled, and came out 2.52 eV above the valence-band top and 1.40 eV below the conduction-band bottom. It takes more than one electron at once (negative U), and there the charge 0 lies 0.46 eV higher.", "Counting from the valence-band top, the study from r²SCAN's energies, in the same gap, has (+1/−1) at 2.47 eV. Not all of that study's levels are settled.", "At a charge of +1, it has 7 O at 2.05 to 2.57 Å, where Y had 7 O at 2.17 to 2.61 Å. At a charge of −1, it has 7 O at 2.04 to 2.53 Å, where Y had 7 O at 2.17 to 2.61 Å.", "HSE06 often makes so wide a gap too narrow, by a few tenths of an eV or, in the widest, by over 2 eV, so levels may lie further from one edge or both than is given, and one just inside the true gap may be missed."], "on_the_method": {"known_error": "Twenty donors' levels were 0.13 eV from measured ones on average, but the eight deeper than 0.1 eV were 0.3 off and the worst 1.2."}}, "run_times": {"this_property": ["Our DFT code, r²SCAN single point (19 atoms, 54 k-points): 7 s on 4 vCPUs (Intel Xeon).", "Our DFT code, HSE06 single point with band energies (19 atoms, 54 k-points, bands at 1 k-point): 68 s on 16 vCPUs (Intel Xeon).", "Our DFT code, r²SCAN single point with band energies (19 atoms, 100 k-points, bands at 4 k-points): 12 s on 4 vCPUs (Intel Xeon).", "Our DFT code, r²SCAN DFPT Γ-point phonons, permittivity and Born charges with their ground state (19 atoms, 81 k-points, further k-points of its own for the field's response): 54 s on 16 vCPUs (AMD EPYC).", "pydefect, finite-size charge corrections, 12 runs: 2 to 3 s each on 4 vCPUs, summing to 34 s.", "Its runs, timed or not, include those on the perfect crystal, and the semilocal search for the defect's structures."]}}